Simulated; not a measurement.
{"formula": "CaIr2Si2", "space_group": "I4/mmm", "property": "surface energy and work function", "of": {"face": "(1 0 1)", "termination": "Si, with Ir at 0.47 Å beneath it as cut"}, "method": {"name": "r²SCAN on a slab", "program": "dft", "known_error": "In our r²SCAN tests, work functions were 0.2 eV too low on average and up to 0.7 (37 faces of 16 crystals), and five elements' mean surface energies within 21% of measurement; compounds' are untested."}, "notes": ["The surface stress is rough: in our test on one face of a metal, it went from 0.8 to 1.9 N/m with the mesh and the thickness.", "The slab is bare and stoichiometric. A learned potential (PET-OMat) chose its cut and starting positions, from which r²SCAN relaxed it. A reconstruction may have been missed, and no other thickness was tried.", "The values leave out spin–orbit coupling."], "structure": {"cell": {"a": 4.087, "c": 9.98}, "sites": [["Ca", "2a", 0, 0, 0], ["Ir", "4d", 0, 0.5, 0.25], ["Si", "4e", 0, 0, 0.3738]], "relaxed_in": "r²SCAN", "starting_structure": "a calculated one from the Open Quantum Materials Database", "slab": {"atoms": 20, "thickness_A": 15.1, "surface_cell": {"a": 4.09, "b": 5.77, "gamma": 110.8}}}, "values": {"surface_energy_J_per_m2": 1.99, "work_function_eV": 4.7, "tensile_surface_stress_averaged_over_directions_N_per_m": -1.0, "outer_atoms_move_out_from_slab_middle_A": {"Si": 0.21}}, "ground_state": {"method": "r²SCAN", "program": "dft", "energy_above_hull_meV_per_atom": 0, "magnetic_order": "none"}, "notes_on_the_results": {"notes": ["The cut breaks 18.2 Ca–Si (3.15 Å), 9.1 Ca–Ir (3.22 Å), 9.1 Ir–Ir (2.89 Å), 9.1 Ir–Si (2.39 Å) and 4.5 Si–Si (2.52 Å) bonds per nm², for the two new faces together.", "Another cut of this face gives 1.98 J/m²."]}, "run_times": {"this_property": ["The learned potential PET-OMat, first guess at the structure, which DFT may not use (5 atoms): 7 s on 4 vCPUs (AMD EPYC).", "The learned potential PET-OMat, screening and relaxations of candidate slabs, 3 runs (at most 112 atoms): from 26 s (1 face) to 2.1 min (13 faces) on 16 vCPUs, summing to 3.1 min.", "r²SCAN relaxation in a fixed cell, 5 runs (cell with vacuum): from 26 s (15 atoms, 81 k-points, 5 steps) to 2.0 min (40 atoms, 35 k-points, 4 steps) on 16 vCPUs, summing to 5.3 min.", "r²SCAN single point, 4 runs: from 60 s to 1.8 min (both of those: 5 atoms, 2,548 k-points) on 4 vCPUs (Intel Xeon), summing to 5.9 min.", "r²SCAN single point, 6 runs: from 43 s (10 atoms, 1,300 k-points) to 2.6 min (40 atoms, 70 k-points, cell with vacuum) on 16 vCPUs (Intel Xeon), summing to 8.2 min.", "Together these used 4.8 vCPU-hours.", "These runs were for 5 cuts of its faces together."]}}